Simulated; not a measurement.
{"property": "capture of carriers at a defect's level", "host": "Hf₀.₅Zr₀.₅O₂ in hafnia's polar orthorhombic form, with Hf and Zr in alternate (001) planes", "formula": "HfZrO4", "space_group": "Pc", "defect": "Al on a site of Hf next to C on a site of O", "symbol": "Al_Hf–C_O", "level": "(+2/+1)", "lies_on": "site 3 of O's 4 kinds (2 Hf and 2 Zr at a mean 2.19 Å in the crystal)", "method": "Every value is calculated by DFT, and not measured, in our plane-wave PAW DFT code. Each is under its method's name: the screened hybrid HSE06; DD-r²SCAN, which is r²SCAN with a share of 1/ε∞ = 0.205 of unscreened exact exchange; the middle-range hybrid HISS; or plain r²SCAN, whose gap is too narrow. The cell has 144 sites, on r²SCAN's lattice, with one mean-value k-point and smooth cutoffs centred on 510 eV (HSE06 and HISS) and 540 eV (DD-r²SCAN and r²SCAN). Each charge's start came from a search of many sites, shapes and spins in r²SCAN and HSE06, on an earlier build. HSE06 relaxed those starts. To find two states that a downhill path joins, one charge's structure is then given the other charge and relaxed. Each method relaxed both states at those spins, and followed each along the line through the minima, with closed shells kept unpolarised. Lower electronic states were searched for at both minima's structures, and not at the other points. The points take a looser SCF tolerance than the default, which moved a test's energy by under 0.2 meV. Where the carrier leaves its orbital on the defect, the difference of the two curves is extended as a straight line. Levels have Kumagai and Oba's correction (Phys. Rev. B 89, 195205), and count from that method's own band edges. The ions beyond the cell are added, as a second vibration that a point charge displaces, to the relaxation energies, Huang–Rhys factors, light, barriers and cross-sections. Cross-sections follow Alkauskas, Yan and Van de Walle (Phys. Rev. B 90, 075202), on each method's anharmonic curves. All take HSE06's electron–phonon coupling with the bands within 26 meV of the edge, uncorrected for the cell's charge, and a point charge's Sommerfeld factor at HSE06's harmonic mean mass. That analysis is by our own code. There is no spin–orbit coupling, dispersion term, vibrational entropy or narrowing of the gap by vibrations.", "lab_check": {"result": "This kind missed most of the marks that were set before it was compared with measurements. Only its levels passed. The figures are HSE06's, mostly for Si, Ge and GaN, and no gate oxide or silicon nitride was checked.", "levels": "Passed in HSE06 and DD-r²SCAN, and missed in the other two. 55 of 57 were found, and missed by 0.13 eV on average (10% of the gap), and by up to 0.67. DD-r²SCAN's missed by 0.13, HISS's by 0.18 and r²SCAN's by 0.28. Differences within a host missed by 0.14 eV, which is 90% of their mean size, though those over 0.2 eV had the right sign in 93% of pairs. The only three in oxides (Ga₂O₃ and ZnO) were all about 0.4 eV too shallow (34 to 71% of their depth). HSE06's gaps of GaN and AlN are 8% too narrow, and the other hybrids' 5 to 16% too wide. Oxides' gaps may be further off.", "relaxation_energies": "Missed. 20 were too large by 0.17 eV on average (53% of the measured mean), as an offset and not a factor, and the other hybrids' were larger still. In GaN about 0.07 eV of that comes from how the measured ones are defined. Changes within a host were good to 28%, and those over 0.1 eV had the right sign in 96% of pairs. Ten phonon energies were 37% too low, largely as they leave out the ions beyond the cell.", "light": "Missed. All 16 energies were too low, by 0.45 eV on average (17%; DD-r²SCAN's missed by 12% and HISS's by 11%) and by up to 1.3 in ZnO, though changes over 0.2 eV within a host all had the right sign. Ten widths in GaN were within 11% on average, but their order was unreliable.", "cross_sections": "Missed badly. 30 of 44 got a value. The 16 that release under three times their relaxation energy were off by a median factor of 10, and by up to 10⁵. The other 14 were off by a median factor of about 6,000, and by up to 10¹⁰ or more, nearly all too low, as were all 7 at attractive centres.", "barriers": "Missed. The cross-sections' own had a value for only 11, which missed by 0.02 eV on average, or as much as their size. Of the 16 classical barriers on the curves, 8 were under 0.1 eV, and the rest were 0.12 to 2.3 eV. So a high barrier or a small cross-section here doesn't show that the real capture is slow."}, "known_error": "A random sample, of 69 levels of 25 defects, was repeated in HSE06 in a cell about twice as large, at one k-point. In gaps over 2 eV the levels moved by 0.3% of the gap on average, the relaxation energies by 1.5% of their mean and the barriers by 5% of theirs. In narrower gaps those were 1.3%, 7% and 27%, the last mostly in a few cases. Cross-sections typically moved under twofold, but at worst by over 10⁵ (in Ge). By the later, fuller set of those repeats, about one in nine distances between the minima, and one in seven Huang–Rhys factors, moved by 10% or more. Searching 26 crossings in all coordinates changed their barriers by about 20% of their mean, and lowered 5 by over 0.1 eV. In a small cell, VASP's HSE06 repeated 172 sums of the two relaxation energies to 0.3% of their mean in the wider gaps, and to 0.5% in the narrower. In one more it ended in another electronic state, and was 55% higher. A barrier that rests on an extended curve is rough. Searching 61 defects again, with three times the random moves, found a lower state at 7 of their 183 stable charges (4%).", "definitions": "Q is the mass-weighted distance along the straight line from the higher charge's minimum (x = 0) to the lower's (x = 1). A charge's relaxation energy is its energy at the other's structure above its own minimum. Its phonon energy is from the cell's curvature along Q about that minimum, and its Huang–Rhys factor counts the phonons in its relaxation. A barrier on the curves is the least classical energy at which the two states meet, with the carrier at its band's edge. Tunnelling or a crossing off the line can make a real activation energy far lower, and a repulsive centre's field adds to it. Marcus's is (released − λ)²/4λ, for the mean relaxation energy λ, where the two are within twofold. A capture is inverted if it releases more than the final charge's relaxation energy. Light's energies are vertical ones, between the level and that band's edge. They're given where they lie in the gap and both charges keep the carrier on the defect, and don't show that it glows. A width is at half height, for a Gaussian. It takes one vibration along the line for all those in the cell, and so is narrower than they would give wherever soft and stiff ones both take part. A cross-section is for direct capture by many phonons alone, into one final structure, and is the coefficient over √(3kT/m), with the density-of-states mass. It leaves out capture through excited or hydrogen-like states, other vibrations, Auger capture and light, so a real one can be far larger. The carrier is taken to be in its band, though many oxides trap holes by themselves. A host's atom between the sites, with an empty site beside it, has sometimes just swung aside by about 1 Å, with its bonds whole. A small v is a vacancy.", "notes_with_values_in_HSE06_unless_they_name_another_method": ["In this host HSE06 traps a hole with no defect, about 0.35 eV from its band's edge. So a defect binds one only by as much as its level is deeper than that.", "Some of these results are doubtful; see the notes after them."], "band_gap_eV": {"HSE06": 5.62, "DD-r²SCAN": 6.33, "HISS": 6.49, "r²SCAN": 4.47}, "level_above_valence_band_eV": {"HSE06": 2.5, "DD-r²SCAN": 2.92, "HISS": 3.09, "r²SCAN": 1.76}, "distance_between_the_minima_u½Å": {"HSE06": 2.32, "DD-r²SCAN": 2.32, "HISS": 2.37, "r²SCAN": 2.3}, "longest_move_of_an_atom_Å": {"HSE06": 0.2, "DD-r²SCAN": 0.2, "HISS": 0.21, "r²SCAN": 0.2}, "part_of_each_relaxation_energy_from_ions_beyond_the_cell_eV": 0.29, "states": [{"charge": 2, "net_spin_μB": 1, "structure_in_HSE06": "One Al lies between the sites, with 4 O at 1.77 to 1.92 Å and 1 C at 2.12 Å. One C lies between the sites, with 1 O at 1.22 Å, 1 Al at 2.12 Å and 1 Zr at 2.55 Å. A 4-fold site of O is empty, 3.19 Å from the Al and 1.48 Å from the C. The two empty sites are 2.13 Å apart. Those two atoms are 2.12 Å apart.", "relaxation_energy_eV": {"HSE06": 1.23, "DD-r²SCAN": 1.27, "HISS": 1.37, "r²SCAN": 1.12}, "phonon_energy_meV": {"HSE06": 39, "DD-r²SCAN": 40, "HISS": 41, "r²SCAN": 38}, "Huang_Rhys_factor": {"HSE06": 27.0, "DD-r²SCAN": 28.0, "HISS": 30.0, "r²SCAN": 25.0}}, {"charge": 1, "net_spin_μB": 0, "structure_in_HSE06": "One Al lies 0.88 Å from a 7-fold site of Hf, with 4 O at 1.80 to 2.13 Å and 1 C at 2.01 Å. One C lies between the sites, with 1 O at 1.29 Å, 1 Al at 2.01 Å and 1 Zr at 2.37 Å. Those two atoms are 2.01 Å apart.", "relaxation_energy_eV": {"HSE06": 1.17, "DD-r²SCAN": 1.2, "HISS": 1.29, "r²SCAN": 1.07}, "phonon_energy_meV": {"HSE06": 38, "DD-r²SCAN": 38, "HISS": 39, "r²SCAN": 36}, "Huang_Rhys_factor": {"HSE06": 27.0, "DD-r²SCAN": 27.0, "HISS": 29.0, "r²SCAN": 25.0}}], "electron_capture": {"reaction": "Al_Hf–C_O(+2) + e⁻ → Al_Hf–C_O(+1)", "centre": "attractive", "energy_released_eV": {"HSE06": 3.12, "DD-r²SCAN": 3.41, "HISS": 3.4, "r²SCAN": 2.71}, "Marcus's_barrier_eV": {"HSE06": 0.78, "DD-r²SCAN": 0.96, "HISS": 0.81, "r²SCAN": 0.6}, "emitted_light_eV": {"HSE06": 1.96, "DD-r²SCAN": 2.21, "HISS": 2.12, "r²SCAN": 1.64}, "its_width_at_0_K_eV": {"HSE06": 0.55, "DD-r²SCAN": 0.55, "HISS": 0.57, "r²SCAN": 0.52}, "absorbed_light_that_frees_the_carrier_eV": {"HSE06": 4.35, "DD-r²SCAN": 4.68, "HISS": 4.78, "r²SCAN": 3.83}, "doubts_on_the_cross_section": "An attractive centre often captures much faster through its hydrogen-like states.", "direct_multiphonon_cross_section_at_300_K_cm²": {"HSE06": 1.9e-22, "DD-r²SCAN": 2.3e-24, "HISS": 3.7e-23, "r²SCAN": 1.3e-20}, "its_range_among_the_hybrids_in_decades": 1.9, "in_HSE06": {"coupling_eV_per_u½Å": 0.015, "coupling_taken_at": "Al_Hf–C_O(+1)", "Sommerfeld_factor_at_300_K": 18.0, "coefficient_at_300_K_cm³_per_s": 1.6e-15, "cross_section_cm²": {"150 K": 3.2e-23, "450 K": 1.9e-21}, "its_activation_energy_near_300_K_eV": 0.12}}, "hole_capture": {"reaction": "Al_Hf–C_O(+1) + h⁺ → Al_Hf–C_O(+2)", "centre": "repulsive", "energy_released_eV": {"HSE06": 2.5, "DD-r²SCAN": 2.92, "HISS": 3.09, "r²SCAN": 1.76}, "Marcus's_barrier_eV": {"HSE06": 0.35, "DD-r²SCAN": 0.58, "HISS": 0.58, "r²SCAN": 0.1}, "emitted_light_eV": {"HSE06": 1.27, "DD-r²SCAN": 1.65, "HISS": 1.72, "r²SCAN": 0.64}, "its_width_at_0_K_eV": {"HSE06": 0.57, "DD-r²SCAN": 0.58, "HISS": 0.61}, "absorbed_light_that_frees_the_carrier_eV": {"HSE06": 3.66, "DD-r²SCAN": 4.12, "HISS": 4.38, "r²SCAN": 2.83}, "doubts_on_the_cross_section": "The coupling along the line is very weak, as it is where symmetry forbids it, so other vibrations, or a band just past the edge, may carry the capture.", "direct_multiphonon_cross_section_at_300_K_cm²": {"HSE06": 4.5e-23, "DD-r²SCAN": "under 1e-24", "HISS": "under 1e-24", "r²SCAN": 1.3e-20}, "in_HSE06": {"coupling_eV_per_u½Å": 0.0007, "coupling_taken_at": "Al_Hf–C_O(+2)", "Sommerfeld_factor_at_300_K": 0.016, "coefficient_at_300_K_cm³_per_s": 3.3e-16, "cross_section_cm²": {"150 K": 2.9e-24, "450 K": 3.3e-22}, "its_activation_energy_near_300_K_eV": 0.12}}, "agreement_between_methods": {"the_level_lies": {"in the gap's lower half": "HSE06, DD-r²SCAN, HISS and r²SCAN"}, "the_lower_barrier_on_the_curves_is": {"the hole's": "HSE06, DD-r²SCAN, HISS and r²SCAN"}, "the_electron's_capture_is": {"inverted": "HSE06, DD-r²SCAN, HISS and r²SCAN"}, "the_hole's_capture_is": {"inverted": "HSE06, DD-r²SCAN, HISS and r²SCAN"}, "range_of_λ_among_the_hybrids_as_percent_of_its_mean": 11}, "atoms_in_HSE06": {"orbital_that_takes_the_carrier": "By Löwdin's projections at x = 0.5 and one k-point, which can make like atoms differ, it has 46% on C1 (mostly p), 13% on Zr2 (mostly d) and 13% on O1 (mostly p), and 2% on the half of the atoms that is furthest from the defect.", "bonds_and_near_distances_that_change_most_Å_from_+2_to_+1": ["O5–Al1 1.919 → 2.128", "Zr2–C1 2.545 → 2.373", "Zr2–O1 2.290 → 2.157", "Al1–C1 2.125 → 2.009", "O8–Hf2 2.477 → 2.374", "O1–C1 1.215 → 1.292"], "columns": "atom | place at x = 0, in Å from the defect's middle | move to x = 1, in Å | moments at x = 0 and 1, in μB | Bader charges likewise", "nearest_atoms": ["Al1 | -1.02 0.73 0.95 | 0.14 -0.08 -0.11 | 0.07 0.00 | 2.56 2.55", "C1 | 0.59 0.20 -0.34 | 0.02 -0.07 -0.07 | 0.44 0.00 | 0.51 -0.07", "O2 | -1.75 -0.76 1.56 | 0.02 0.01 0.00 | 0.01 0.00 | -1.50 -1.50", "O3 | -1.24 1.91 -0.38 | -0.01 0.03 0.00 | 0.03 0.00 | -1.49 -1.49", "O4 | 0.19 1.25 2.17 | 0.01 -0.01 0.01 | 0.02 0.00 | -1.48 -1.48", "O5 | -2.30 1.74 1.96 | 0.00 0.02 0.01 | 0.00 0.00 | -1.49 -1.45", "Zr1 | -0.77 -2.19 -2.22 | 0.04 0.04 0.02 | 0.03 0.00 | 2.72 2.72", "O6 | 1.02 -1.20 1.57 | 0.00 -0.01 0.01 | 0.00 0.00 | -1.33 -1.33", "O7 | 0.94 -1.20 -3.33 | -0.02 -0.01 -0.03 | 0.01 0.00 | -1.40 -1.40", "Zr2 | 2.12 0.21 -2.37 | -0.05 -0.02 0.09 | 0.10 0.00 | 2.66 2.61", "Hf1 | 2.41 -2.25 0.47 | 0.00 0.03 -0.02 | 0.02 0.00 | 2.75 2.74", "O9 | -2.04 -0.92 -1.04 | 0.00 0.02 0.01 | 0.00 0.00 | -1.34 -1.35", "Hf2 | 4.95 0.25 0.35 | 0.01 -0.02 -0.01 | 0.00 0.00 | 2.79 2.78"]}, "curves_in_HSE06": {"columns": "x | Q in u½Å | the cell's energy in eV above its own minimum, of Al_Hf–C_O(+2) | of Al_Hf–C_O(+1). Brackets mark a point that the curve leaves out, as one charge's electrons are changing their state there or before it, and a dash one that wasn't obtained.", "points": ["-1.51 | -3.51 | 2.626 | (5.554)", "-1.14 | -2.64 | 1.418 | 4.007", "-0.76 | -1.77 | 0.613 | 2.716", "-0.38 | -0.88 | 0.147 | 1.665", "0.00 | 0.00 | 0.000 | 0.879", "0.25 | 0.58 | 0.061 | 0.497", "0.50 | 1.16 | 0.240 | 0.223", "0.75 | 1.74 | 0.534 | 0.056", "1.00 | 2.32 | 0.940 | 0.000", "1.40 | 3.24 | 1.800 | 0.145", "1.80 | 4.18 | 2.939 | 0.608", "2.21 | 5.12 | (4.048) | 1.410", "2.62 | 6.08 | – | 2.612"]}, "host_crystal": {"primitive_cell_Å": ["0.0000 5.0511 0.0000", "-0.0077 0.0000 5.0781", "5.2654 0.0000 -0.0080"], "supercell_matrix": [[-2, 1, -1], [1, -2, -1], [-1, -2, 1]], "nearest_image_Å": 12.5, "means_over_directions_in_r²SCAN": {"optical_permittivity": 4.88, "static_permittivity": 23.6, "mean_longitudinal_optical_phonon_meV": 83}, "masses_of_one_band_and_valley_in_HSE06": {"electron": {"density_of_states": 1.8, "harmonic_mean": 1.8}, "hole": {"density_of_states": 2.5, "harmonic_mean": 1.7}}}, "notes_on_the_results": {"notes_with_values_in_HSE06_unless_they_name_another_method": ["This Al_Hf–C_O(+2) lies 0.96 eV above the lowest that was found at that charge, which lies on site 2 of O's 4 kinds (2 Hf and 1 Zr at a mean 2.11 Å in the crystal). The level between the two charges' lowest states, which needs a change of site, is at 3.46 eV from the valence band's edge.", "In Al_Hf–C_O(+2), Al has left its site.", "In Al_Hf–C_O(+2), C has left its site.", "Al_Hf–C_O(+2) is never the lowest charge (a negative U), by at least 0.00 eV: +3 and 0 are equal at 3.45 eV from the valence band's edge.", "In Al_Hf–C_O(+1), C has left its site.", "Al_Hf–C_O(+1) is never the lowest charge (a negative U), by at least 0.01 eV: +3 and 0 are equal at 3.45 eV from the valence band's edge, though their lowest states and its own aren't all on one kind of site."]}, "run_times": ["HSE06 relaxation and search for lower electronic states in our DFT code, 4 runs (144 atoms): 30 to 37 s each on one H100.", "HSE06 in our DFT code: both charges' relaxations, the points of both curves, and the searches for lower electronic states (144 atoms): 219 s on one H100.", "HSE06 relaxation of the perfect supercell, and band edges in the primitive cell, in our DFT code (144 atoms): 24 s on one H200.", "HSE06 electron–phonon couplings with the band edges in our DFT code (144 atoms): 138 s on one H100.", "DD-r²SCAN in our DFT code: both charges' relaxations, the points of both curves, and the searches for lower electronic states (144 atoms): 257 s on one H100.", "DD-r²SCAN relaxation of the perfect supercell, and band edges in the primitive cell, in our DFT code (144 atoms): 24 s on one H200.", "HISS in our DFT code: both charges' relaxations, the points of both curves, and the searches for lower electronic states (144 atoms): 389 s on one H100.", "HISS relaxation of the perfect supercell, and band edges in the primitive cell, in our DFT code (144 atoms): 34 s on one H200.", "r²SCAN in our DFT code: both charges' relaxations, the points of both curves, and the searches for lower electronic states (144 atoms): 1,589 s on 32 vCPUs (Intel Xeon Platinum 8488C).", "r²SCAN relaxation of the perfect supercell, and band edges in the primitive cell, in our DFT code (144 atoms): 17 s on 32 vCPUs (AMD EPYC)."]}